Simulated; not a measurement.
{"formula": "MgPdAu", "space_group": "Cm", "property": "plasma frequency and Fermi velocity", "method": {"name": "r²SCAN", "program": "The DFT code and BoltzTraP2 26.3.1", "known_error": "In our tests on 28 metals, its plasma frequencies missed the measured ones by 13% in the median and were mostly too high, most of all in the magnets Fe and FeSn, at 1.7 and 2.6 times the measured."}, "notes": ["BoltzTraP2 interpolated the bands from 580 irreducible k-points. The sums over the Fermi surface are at 300 K, without spin–orbit coupling. The plasma frequency is Drude's, unscreened. All electrons are taken to have one mean free path λ, which isn't calculated. Correlations that make electrons heavier are left out."], "structure": {"cell": {"a": 8.778, "b": 4.089, "c": 5.621, "beta": 104.65}, "sites": [["Mg", "2a", 0, 0, 0], ["Mg", "2a", 0.3107, 0, 0.6356], ["Pd", "2a", 0.3282, 0, 0.1324], ["Pd", "2a", 0.6549, 0, 0.8137], ["Au", "2a", 0.6566, 0, 0.3095], ["Au", "2a", 0.984, 0, 0.4967]], "relaxed_in": "r²SCAN", "starting_structure": "a calculated one from the Open Quantum Materials Database"}, "values": {"plasma_frequency_eV": 6.14, "rms_fermi_velocity_1e5_m_per_s": 10.0, "resistivity_times_mean_free_path_1e-16_ohm_m2": 13.6, "lowest_plasma_frequency_eV": 4.6, "highest_plasma_frequency_eV": 7.57, "resistivity_times_mean_free_path_along_best_axis_1e-16_ohm_m2": 9.36, "resistivity_times_mean_free_path_along_worst_axis_1e-16_ohm_m2": 22.3}, "ground_state": {"method": "r²SCAN", "program": "dft", "energy_above_hull_meV_per_atom": 13, "magnetic_order": "none"}, "notes_on_the_results": {"notes": ["The plasma frequency is 7.57 eV at 9° from a, 5.90 along b and 4.60 at 9° from the normal to the ab plane, with a root mean square of 6.14. On their own k-mesh, these sums have 0.23 states per eV and atom at the Fermi level.", "The resistivity times λ is 9.36 × 10⁻¹⁶ Ω m² at 10° from a, 14.5 along b and 22.3 at 10° from the normal to the ab plane, with a harmonic mean of 13.6."]}, "run_times": {"this_property": ["r²SCAN single point with band energies (6 atoms, 480 k-points, bands at 224 k-points): 30 s on 4 vCPUs (AMD EPYC).", "r²SCAN single point with band energies, 2 runs (6 atoms, 480 k-points): 10 s (bands at 320 k-points) and 19 s (bands at 580 k-points) on 16 vCPUs (AMD EPYC).", "BoltzTraP2, band interpolation and Boltzmann transport, 2 runs (6 atoms, 4 bands): 14 s (224 irreducible k-points) and 15 s (580 irreducible k-points) on 4 vCPUs (AMD EPYC).", "Together these used 12 vCPU-minutes."]}}